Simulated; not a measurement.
{"formula": "Li3CrU2S6", "space_group": "P-1", "property": "refractive index and optical absorption", "method": {"name": "r²SCAN by independent particles, moved to HSE06's gap, without excitons, local fields, phonons or spin–orbit coupling", "program": "dft", "known_error": "We have no test on magnets, and in our tests on 54 other crystals with direct gaps over 1.2 eV, it missed the refractive index measured below the gap by 3% on average."}, "notes": ["Spin–orbit coupling, which is left out, splits a partly filled f shell, and may change the gap and this spectrum markedly.", "HSE06 can open a false gap in a magnetic chalcogenide, pnictide or intermetallic compound of V, Cr, Fe, Co or Ni that is really a metal, or make a real gap far too wide: in one of our tests three times the measured one.", "The onsets share the error of HSE06's gap. We have no test on such magnets, and in our tests on four magnetic dioxides of actinides HSE06 missed the measured gap by 0.3 eV on average.", "Coordinates of k are in the reciprocal axes of the conventional cell.", "The remaining notes are on the crystal's structure and ground state.", "A partly filled 5f shell has several states in r²SCAN, and a calculation can end in one that is up to 0.1 eV per atom above the lowest, with another gap and another ranking of the magnetic orders. An order of the 5f electrons can distort a crystal far more here than it really does: in our tests it strained a cubic one by 3.5%.", "The ground state's moments on uranium are the spins alone, without the orbital moments that spin–orbit coupling brings. The real moments on uranium, and their order, may be quite different, or they may vanish.", "r²SCAN puts the filled 5f levels of uranium too high and the empty ones too low, so the real gap may be much wider than r²SCAN's.", "The ground state's two gaps alone don't show whether spin–orbit coupling has inverted the bands.", "r²SCAN can choose the wrong magnetic order, or give one to a crystal that really has none."], "caution": "Some of these results are doubtful; see the notes after them.", "structure": {"cell": {"a": 6.527, "b": 6.659, "c": 6.664, "alpha": 61.08, "beta": 80.38, "gamma": 70.92}, "sites": [["Li", "1a", 0, 0, 0], ["Li", "2i", 0.0111, 0.3289, 0.3163], ["Cr", "1e", 0.5, 0.5, 0], ["U", "2i", 0.4982, 0.8332, 0.3366], ["S", "2i", 0.2367, 0.9269, 0.6624], ["S", "2i", 0.2601, 0.5794, 0.3058], ["S", "2i", 0.2614, 0.2691, 0.9967]], "relaxed_in": "r²SCAN", "starting_structure": "a calculated one from the Alexandria database"}, "values": {"refractive_index_at_long_wavelengths": 3.23, "electronic_permittivity": 10.5, "refractive_index_at_589_nm": 2.14, "refractive_index_at_589_nm_by_polarisation": {"at 28° from c": 1.57, "at 61° from b": 2.36, "at 22° from a": 2.4}, "birefringence_at_long_wavelengths": 1.398, "birefringence_at_589_nm": 0.829, "abbe_number": null, "onset_of_direct_absorption_at_1_per_μm_eV": 0.91, "onset_above_band_gap_eV": 0.2, "onset_of_direct_absorption_at_10_per_μm_eV": 0.94, "direct_absorption_at_589_nm_per_μm": 15, "efficiency_of_an_ideal_solar_cell_0.5_μm_thick_by_direct_absorption_percent": 20.6}, "ground_state": {"method": "r²SCAN", "program": "dft", "energy_above_hull_meV_per_atom": 60, "magnetic_order": "ferromagnetic", "kind_of_order_is_decided_in_this_method": false}, "notes_on_the_results": {"notes": ["Every transition is moved up by 0.74 eV, which makes the least direct gap 0.91 eV, as in HSE06. The band gap in HSE06 is 0.71 eV, and without phonons nothing is absorbed between the two.", "The transition across r²SCAN's least direct gap, at a point near k = (−0.04, 0.53, 0.37), is weak: its Kane energy 2|p|²/m is 0.07 eV, as a mean over polarisations. No transition at that point up to 3.0 eV higher has a mean Kane energy of 1 eV. But absorption is strong just above that gap, so the transition across the least direct gap doesn't describe the edge.", "The polarisations' onsets lie close together: their spread, from where one reaches 1 per μm to where all do, is 0.05 eV.", "Up to 8 eV, the mean ε₂, smoothed by 0.1 eV, has peaks of 11 at 1.0 eV, 9.5 at 1.5 eV and 6.8 at 5.5 eV.", "Light of 589 nm lies above the direct gap, so the index there is the real part of a complex one, which we haven't tested and which can change fast with the wavelength. The mean index rises by 0.2291 from 656 to 486 nm, for an Abbe number of 4.9, which doesn't count, since the crystal absorbs at or near those wavelengths.", "Sunlight (AM1.5G) offers 60.2 mA/cm² above the band gap of 0.71 eV, of which a film 500 nm thick on a mirror, with no reflection at its front, absorbs 52.1 by direct transitions. With only the radiative loss of a perfect absorber with that gap, a film's efficiency would be 20.6%. That is as uncertain as the absorption near the edge.", "The shift exceeds the gap that it corrects, so the strength of the absorption near the edge is uncertain. Where that absorption is strong, the index is uncertain too, even at long wavelengths. In a magnet one shift for all transitions is crude, and those within an ion's own shell, which colour many such crystals, are missing. With uranium, spin–orbit coupling could lower the edge by anything from almost nothing to about 1.2 eV, and no value from this spectrum is corrected for that. If p, d or f levels of uranium form a band edge, spin–orbit coupling mixes them, which can brighten a weak or forbidden transition, though not one that parity forbids. r²SCAN misplaces the f levels of uranium, so the transitions from or to them are unreliable.", "The remaining notes are on the crystal's structure and ground state.", "The crystal's relaxation began in space group C2/m with 12 atoms in the primitive cell, and didn't keep that symmetry.", "The magnetic order is undecided, since an order that lay near or below parallel spins in rougher runs has no final run on this structure."]}, "run_times": {"this_property": ["HSE06 single point with band energies, 5 runs (12 atoms, 36 k-points, spin-polarised): from 10 min to 27 min (both of those: bands at 12 k-points) on 16 vCPUs (AMD EPYC), summing to 71 min.", "PBEsol+U single point, 2 runs (12 atoms, 18 k-points, spin-polarised): 13 to 82 s each on 4 vCPUs (Intel Xeon).", "PBEsol+U search for the lowest filling of the orbitals (12 atoms, 18 k-points, spin-polarised, light settings): 4.9 min on 4 vCPUs (Intel Xeon).", "HSE06 single point with band energies, with its SCF unconverged (12 atoms, 36 k-points, bands at 12 k-points, spin-polarised): 49 s on 16 vCPUs (AMD EPYC).", "r²SCAN single point with independent-particle optics, 2 runs (12 atoms, 180 k-points, spin-polarised): 2.8 min (1 k-point for the optics, 44 empty bands) and 9.7 min (76 empty bands, k·p interpolation between the k-points) on 16 vCPUs (AMD EPYC).", "Together these used 23 vCPU-hours."]}}